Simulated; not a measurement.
{"formula": "Cu2CdGeSeS3", "space_group": "Cm", "property": "infrared spectrum", "method": {"name": "r²SCAN, from the harmonic vibrations at Γ and the Born charges", "program": "dft", "known_error": "In our tests of r²SCAN on 200 measured infrared and Raman lines of 41 crystals, half of the frequencies were within 1.6% and nine in ten within 7%, soft ones worst, but no intensity was compared with a measurement."}, "notes": ["By symmetry, the optical modes are 12A′ + 9A″, seen in both Raman and infrared spectra.", "Only a few kinds of bond are examined in naming a mode's motion, so it may also stretch others.", "The lines are at their harmonic, transverse frequencies. Stability away from Γ wasn't calculated. Intensities are areas, averaged over directions and for a mole of the formula as it's written. A relative one has the largest as 100. Brackets give the direction of the field that is absorbed. Only the main shares of the kinetic energy are given.", "The remaining notes are on the crystal's structure and ground state.", "r²SCAN puts Cu's and Ag's filled d levels too high, so such a compound's gap is typically 0.6 to 1.1 eV too narrow, and can close."], "caution": "Some of these results are doubtful; see the notes after them.", "values": {"infrared_active_lines": 21, "strongest_line_cm-1": 347, "its_intensity_km_per_mol": 302, "total_intensity_km_per_mol": 1627, "highest_polar_longitudinal_frequency_cm-1": 377, "lines": [{"frequency_cm-1": 57, "symmetry": "A′ (⊥ b)", "relative_intensity": 2, "raman_active": true, "kinetic_energy": "Cu 41%, Cd 37%"}, {"frequency_cm-1": 57, "symmetry": "A″ (∥ b)", "relative_intensity": 1, "raman_active": true, "kinetic_energy": "Cd 45%, Cu 32%"}, {"frequency_cm-1": 76, "symmetry": "A″ (∥ b)", "relative_intensity": 0, "raman_active": true, "kinetic_energy": "Cu 88%"}, {"frequency_cm-1": 79, "symmetry": "A′ (⊥ b)", "relative_intensity": 0, "raman_active": true, "kinetic_energy": "Cd 63%, Ge 19%"}, {"frequency_cm-1": 102, "symmetry": "A′ (⊥ b)", "relative_intensity": 0, "raman_active": true, "kinetic_energy": "Cu 63%, Ge 18%"}, {"frequency_cm-1": 105, "symmetry": "A″ (∥ b)", "relative_intensity": 2, "raman_active": true, "kinetic_energy": "Cu 67%, Ge 20%"}, {"frequency_cm-1": 137, "symmetry": "A′ (⊥ b)", "relative_intensity": 8, "raman_active": true, "kinetic_energy": "Cu 63%, Se 19%"}, {"frequency_cm-1": 156, "symmetry": "A″ (∥ b)", "relative_intensity": 11, "raman_active": true, "kinetic_energy": "Cu 45%, Ge 22%, Cd 18%"}, {"frequency_cm-1": 157, "symmetry": "A′ (⊥ b)", "relative_intensity": 12, "raman_active": true, "kinetic_energy": "Cu 43%, Cd 21%, Ge 19%"}, {"frequency_cm-1": 179, "symmetry": "A″ (∥ b)", "relative_intensity": 8, "raman_active": true, "kinetic_energy": "Se 61%, Cu 23%"}, {"frequency_cm-1": 192, "symmetry": "A′ (⊥ b)", "relative_intensity": 24, "raman_active": true, "kinetic_energy": "Se 63%"}, {"frequency_cm-1": 252, "symmetry": "A′ (⊥ b)", "relative_intensity": 12, "raman_active": true, "kinetic_energy": "Se 48%, Ge 36%"}, {"frequency_cm-1": 254, "symmetry": "A′ (⊥ b)", "relative_intensity": 46, "raman_active": true, "kinetic_energy": "S 75%, Cu 19%", "motion": "stretches Cu–S"}, {"frequency_cm-1": 255, "symmetry": "A″ (∥ b)", "relative_intensity": 88, "raman_active": true, "kinetic_energy": "S 84%"}, {"frequency_cm-1": 270, "symmetry": "A″ (∥ b)", "relative_intensity": 0, "raman_active": true, "kinetic_energy": "S 90%", "motion": "stretches Cu–S"}, {"frequency_cm-1": 278, "symmetry": "A′ (⊥ b)", "relative_intensity": 77, "raman_active": true, "kinetic_energy": "S 76%"}, {"frequency_cm-1": 283, "symmetry": "A′ (⊥ b)", "relative_intensity": 20, "raman_active": true, "kinetic_energy": "S 95%"}, {"frequency_cm-1": 292, "symmetry": "A″ (∥ b)", "relative_intensity": 2, "raman_active": true, "kinetic_energy": "S 92%", "motion": "stretches Cu–S"}, {"frequency_cm-1": 337, "symmetry": "A′ (⊥ b)", "relative_intensity": 35, "raman_active": true, "kinetic_energy": "S 86%", "motion": "stretches Ge–S"}, {"frequency_cm-1": 347, "symmetry": "A″ (∥ b)", "relative_intensity": 100, "raman_active": true, "kinetic_energy": "S 74%, Ge 26%", "motion": "stretches Ge–S"}, {"frequency_cm-1": 364, "symmetry": "A′ (⊥ b)", "relative_intensity": 89, "raman_active": true, "kinetic_energy": "S 72%, Ge 27%", "motion": "stretches Ge–S"}]}, "structure": {"cell": {"a": 7.872, "b": 7.862, "c": 6.581, "beta": 126.17}, "sites": [["Cu", "4b", 0, 0.2353, 0], ["Cd", "2a", 0.4909, 0, 0.4775], ["Ge", "2a", 0.9838, 0, 0.4829], ["Se", "2a", 0.3571, 0, 0.762], ["S", "2a", 0.8914, 0, 0.7488], ["S", "4b", 0.3561, 0.2743, 0.2184]], "relaxed_in": "r²SCAN", "starting_structure": "a calculated one from the Open Quantum Materials Database"}, "ground_state": {"method": "r²SCAN", "program": "dft", "energy_above_hull_meV_per_atom": 14, "magnetic_order": "none"}, "notes_on_the_results": {"notes": ["The second strongest line, at 364 cm⁻¹, is 89% as strong as the strongest, so a small error could make them change places.", "The Born charges, as means over directions and each element's atoms, are 0.82 for Cu, 2.36 for Cd, 2.85 for Ge, −1.51 for Se and −1.78 for S. A line's dipole needn't follow from the mean Born charges, since their principal values run from −2.18 to −0.92 for Se and from −2.65 to −1.02 for S."]}, "run_times": {"this_property": ["r²SCAN DFPT Γ-point phonons, permittivity and Born charges with their ground state (8 atoms, 245 k-points, further k-points of its own for the field's response): 5.5 min on 4 vCPUs (AMD EPYC 9R45)."]}}